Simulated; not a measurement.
{"formula": "C7H3O2N2Cl", "space_group": "P-1", "property": "band gap", "method": {"name": "HSE06, without phonons or spin–orbit coupling, but for the values that name the coupling", "program": "dft", "known_error": ""}, "notes": ["HSE06's band edges were sought on its k-mesh, at points where the ground state's bands lie at or near their edges, and where its own levels pointed to a narrower gap. So a place that symmetry doesn't fix is usually taken from those bands, and is only rough.", "Coordinates of k are in the reciprocal axes of the conventional cell."], "caution": "The crystal's structure or ground state is in some doubt; see the notes after the results.", "structure": {"cell": {"a": 7.014, "b": 7.664, "c": 7.437, "alpha": 110.58, "beta": 91.28, "gamma": 105.16}, "sites": [["C", "2i", 0.0556, 0.1775, 0.2895], ["C", "2i", 0.1009, 0.8764, 0.2851], ["C", "2i", 0.095, 0.218, 0.7971], ["C", "2i", 0.1384, 0.9143, 0.7987], ["C", "2i", 0.1779, 0.0756, 0.3313], ["C", "2i", 0.2147, 0.1135, 0.8396], ["C", "2i", 0.4147, 0.2109, 0.9286], ["H", "2i", 0.1952, 0.7943, 0.3112], ["H", "2i", 0.155, 0.3728, 0.8308], ["H", "2i", 0.2272, 0.8309, 0.8328], ["O", "2i", 0.0944, 0.4494, 0.2143], ["O", "2i", 0.2065, 0.4887, 0.5044], ["N", "2i", 0.1259, 0.3878, 0.3394], ["N", "2i", 0.4235, 0.7098, 0.9969], ["Cl", "2i", 0.423, 0.1888, 0.4253]], "relaxed_in": "r²SCAN+rVV10", "starting_structure": "a measured one from the Crystallography Open Database"}, "values": {"band_gap_eV": 3.73, "gap_type": "indirect", "valence_top_at": "zone-boundary point k = (0, 0, 0.5)", "conduction_bottom_at": "Γ", "least_direct_gap_eV": 3.78, "least_direct_gap_at": "near k = (0.05, −0.23, 0.44)", "band_gap_with_spin_orbit_eV": 3.73}, "ground_state": {"method": "r²SCAN+rVV10", "program": "dft", "energy_above_hull_meV_per_atom": 528, "band_gap_eV": 2.83, "magnetic_order": "none"}, "notes_on_the_results": {"notes": ["Spin–orbit coupling doesn't change the gap in r²SCAN on this structure, and so is taken not to change HSE06's.", "The remaining notes are on the crystal's structure and ground state.", "The crystal's relaxation moved far from the starting structure.", "Its volume ends 7% smaller than in the measured structure from which it began. The calculation leaves out thermal and zero-point expansion."]}, "run_times": {"this_property": ["HSE06 single point with band energies (30 atoms, 36 k-points, bands at 7 k-points): 21 s on 16 vCPUs (AMD EPYC).", "r²SCAN single point, 2 runs (30 atoms): 5 s (36 k-points) and 9 s (120 k-points) on 16 vCPUs (AMD EPYC).", "r²SCAN single point with band energies, 3 runs (30 atoms, 36 k-points): from 6 s (bands at 15 k-points) to 10 s (bands at 124 k-points) on 16 vCPUs (AMD EPYC), summing to 23 s.", "r²SCAN+SOC single point with band energies (30 atoms, 36 k-points, with a search for the band edges over many further k-points): 12 s on 16 vCPUs (AMD EPYC).", "Together these used 19 vCPU-minutes.", "Of these, the runs added for a study of the band edges with spin–orbit coupling (methods run: r²SCAN, r²SCAN+SOC) used 13 vCPU-minutes.", "A calculation may also rest on runs that weren't added for it."]}}